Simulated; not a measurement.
{"formula": "CuInTe2", "space_group": "I-42d", "property": "point defect", "of": {"defect": "Cu on In's site"}, "method": {"name": "HSE06 supercell at one k-point, with the atoms held where r²SCAN+rVV10 left them after a search in PBEsol, and corrected for its size", "program": "VASP 6.6.1, with our DFT code for the band gap and the permittivities, our DFT code for the step to the valence-band top, and pydefect 0.10.1 for the correction", "known_error": "This sort of defect wasn't checked systematically, but donors' levels deeper than 0.1 eV were 0.3 eV from measured ones on average, and anion vacancies' 0.5 eV. Any check of this hybrid's levels against measurement, here or in the notes, used r²SCAN's step from the supercell's highest filled level to the valence-band top. None was repeated with the hybrid's own step, which is used here. That step is calculated in our DFT code, and is taken to be the same in VASP."}, "notes": ["Where Cu has a partly filled d or f shell, its levels are less sure, since its structures and spins are r²SCAN's, and a hybrid too can misplace such a shell.", "Only the nearest neighbours are listed, so longer bonds may be left out.", "The remaining notes are on the crystal's structure and ground state.", "The ground state's two gaps alone don't show whether spin–orbit coupling has inverted the bands.", "r²SCAN+rVV10 puts Cu's and Ag's filled d levels too high, so such a compound's gap is typically 0.6 to 1.1 eV too narrow, and can close.", "With spin–orbit coupling a gap in r²SCAN+rVV10 is usually too narrow, unless the bands are inverted, so it needn't be nearer the real one than the gap without."], "caution": "Some of these results are doubtful; see the notes after them.", "structure": {"cell": {"a": 6.197, "c": 12.416}, "sites": [["Cu", "4a", 0, 0, 0], ["In", "4b", 0, 0, 0.5], ["Te", "8d", 0.2157, 0.25, 0.125]], "relaxed_in": "r²SCAN+rVV10", "starting_structure": "a measured one from the Crystallography Open Database"}, "values": {"host_band_gap_eV": 1.02, "stable_charges": [0, -1, -2], "further_charges_may_be_stable": true, "transition_levels": [{"charges": "0/-1", "above_valence_band_eV": null, "below_conduction_band_eV": null}, {"charges": "-1/-2", "above_valence_band_eV": 0.36, "below_conduction_band_eV": 0.66}]}, "ground_state": {"method": "r²SCAN+rVV10", "program": "our DFT code", "energy_above_hull_meV_per_atom": 0, "magnetic_order": "none"}, "notes_on_the_results": {"notes": ["Charges from +2 to −4 were calculated, in a supercell of 48 atoms whose images lie 11.6 Å apart. There, at one mean-value k-point, away from Γ, VASP relaxed 18 defect structures with PBEsol, and then, with r²SCAN+rVV10, the best at each charge that the defect held. A relaxation stops, often at its first step in the second functional, once it is predicted to gain under 4 meV more in the first or 8 meV in the second, and that gain is counted. One that runs out of steps may have up to 50 meV left. The size correction (after Kumagai and Oba) uses a static permittivity of 12.0 to 12.4 by axis, from our DFT code's perturbation theory with r²SCAN. That functional gives this crystal a direct gap of only 0.48 eV, so the permittivity is a rough one, from a coarse k-mesh that avoids the points of high symmetry.", "VASP then ran HSE06 on three of the defect's structures and on the perfect cell, with the atoms held. Those are the states that were stable in r²SCAN or might become so, and the hybrid hasn't tested any other charge. The valence-band top is the perfect cell's highest level, moved by HSE06's own step from its k-point to the true top, and the gap of 1.0 eV is HSE06's by our DFT code. These values leave out spin–orbit coupling, which narrows the ground state's gap by 0.18 eV. The step from the perfect cell's highest filled level to the valence-band top is 0.42 eV, by two HSE06 runs in our DFT code on r²SCAN+rVV10's structures: the perfect supercell at its one k-point, and the crystal's own cell on a k-mesh. Having only one k-point shifts that level, usually downwards through the exact exchange, and counting the step from it cancels that error.", "As the Fermi level rises through the gap, the defect's charge goes from 0 to −1, then −2. (0/−1) isn't settled: at a charge of 0, a further hole may well be held like the one before it, but this method can't show by how much. (−1/−2) lies 0.36 eV above the valence-band top and 0.66 eV below the conduction-band bottom. It isn't known whether the defect can turn positive.", "Counting from the valence-band top, the study from r²SCAN+rVV10's energies, in the same gap, has (0/−1) not settled; (−1/−2) at 0.66 eV. Not all of that study's levels are settled.", "At a charge of −2, it has 4 Te at 2.59 Å, where In had 4 Te at 2.81 Å. At a charge of −1, with one unpaired electron and 46% of the atoms' spin on two Cu and two Te, it has 4 Te at 2.58 to 2.61 Å, where In had 4 Te at 2.81 Å.", "These further numbers aren't settled. By HSE06's own states, at 0, −1 and −2, (0/−1) lies 0.09 eV inside the valence band. The energy of so spread a hole depends on the cell. At its one k-point, the perfect crystal's highest filled level lies 0.42 eV below the valence-band top, and the hole gains up to 0.09 eV by exchange with itself."]}, "run_times": {"this_property": ["Our DFT code, r²SCAN single point, 2 runs (8 atoms): 7 s (36 k-points) and 10 s (144 k-points) on 4 vCPUs (AMD EPYC).", "Our DFT code, r²SCAN single point with band energies, 3 runs (8 atoms): from 9 s (75 k-points, bands at 4 k-points) to 18 s (5×5×5 k-mesh, bands at 61 k-points) on 4 vCPUs (AMD EPYC), summing to 38 s.", "Our DFT code, HSE06 single point with band energies (8 atoms, 75 k-points, bands at 1 k-point): 62 s on 16 vCPUs (AMD EPYC).", "Our DFT code, r²SCAN DFPT permittivity and Born charges with their ground state (8 atoms, 32 k-points): 6.4 min on 4 vCPUs (AMD EPYC).", "Our DFT code, r²SCAN DFPT Γ-point phonons with their ground state (8 atoms, 32 k-points): 18 min on 4 vCPUs (AMD EPYC).", "pydefect, finite-size charge corrections, 20 runs: 2 to 3 s each on 4 vCPUs (AMD EPYC), summing to 42 s.", "Our DFT code, HSE06 single point of the perfect supercell for the step to the valence-band top (48 atoms, 1 k-point): 17 s on 16 vCPUs (Intel Xeon).", "Our DFT code, HSE06 single point with band edges for the step to the valence-band top (8 atoms, 100 k-points): 18 s on 16 vCPUs (Intel Xeon).", "Its runs, timed or not, include those on the perfect crystal, and the semilocal search for the defect's structures."]}}